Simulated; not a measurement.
{"formula": "LaMg2Au4In", "space_group": "R-3m", "property": "optical response and colour of a metal", "method": {"name": "r²SCAN", "program": "dft", "known_error": "In our tests on 21 metals, its reflectance near 633 nm missed the measured one by 4 percentage points in the median, but by 19 to 28 in copper, TiN and AuAl₂, and in an earlier test by 38 in VN."}, "notes": ["The spectrum is that of independent particles, without local fields or spin–orbit coupling. The free electrons' damping isn't calculated, but taken as 0.1 eV. The transitions between bands are smeared by 0.1 eV, and their lifetimes, which would smooth peaks and dips, are left out.", "A reflectance is a flat surface's at normal incidence, and the colour is that of its mirror reflection in daylight. They and ε are means over polarisations. The film is free-standing and has that mean ε, and the sunlight is AM1.5G. The sphere is far smaller than the wavelength, and a value for a range is a mean over photon energy. The dip is the lowest clear local minimum from 390 to 750 nm, and its place is only rough.", "r²SCAN puts the filled d bands of Au too high, so any transitions from them begin too low, in a true metal by some tenths of an eV. r²SCAN misplaces the f levels of La, so the transitions from or to them are unreliable.", "The lowest plasmon is taken as the first energy at which ε₁ rises through zero with an ε₂ under 2, or under 5 if that zero is sharp. The strongest peak of energy loss can lie far higher. Over 8 eV ε₁ often grazes zero, so the plasmon can be many eV wide, and another zero could have counted. Its energy hasn't been tested against measurement."], "values": {"unscreened_plasma_energy_of_free_electrons_eV": 4.71, "least_unscreened_plasma_energy_over_polarisations_eV": 3.84, "polarisation_of_plasmon_and_onset": "across c", "lowest_plasmon_eV": 11.19, "interband_onset_eV": null, "reflectance_percent": {"450 nm": 66, "550 nm": 65, "633 nm": 62, "650 nm": 62}, "permittivity_at_633_nm": {"ε1": -7.0, "ε2": 24}, "dip_in_reflectance": {"wavelength_nm": 740, "reflectance_percent": 60}, "interband_ε2": {"0.5 eV": 89, "0.75 eV": 53, "1 eV": 43, "1.25 eV": 29, "1.5 eV": 20, "2 eV": 23, "3 eV": 8.7, "5 eV": 4.4}, "plasmonic_quality_−ε1/ε2_at_633_nm": 0.3, "colour_CIELAB": {"L*": 84, "a*": -2, "b*": -1, "C*": 2}, "sunlight_absorbed_by_an_opaque_piece_percent": 32, "daylight_through_a_10_nm_film_percent": 20, "width_of_hyperbolic_range_eV": 0.0, "absorption_of_a_small_sphere_in_water_um2_per_um3": {"400 to 700 nm": 17, "700 to 1350 nm": 4.9}, "mean_interband_ε2_from_800_to_2500_nm": 43}, "structure": {"cell": {"a": 4.595, "c": 28.077}, "sites": [["La", "3a", 0, 0, 0], ["Mg", "6c", 0, 0, 0.238], ["Au", "6c", 0, 0, 0.122], ["Au", "6c", 0, 0, 0.396], ["In", "3b", 0, 0, 0.5]], "relaxed_in": "r²SCAN", "starting_structure": "a calculated one from the Alexandria database"}, "ground_state": {"method": "r²SCAN", "program": "dft", "energy_above_hull_meV_per_atom": 88, "magnetic_order": "none"}, "notes_on_the_results": {"notes": ["The free electrons' plasma energy is 4.71 eV (5.1 across c and 3.8 along c). The plasmon is given for light polarised across c, where the crystal conducts best. With the transitions between bands, the lowest plasmon lies at 11.19 eV, where that polarisation's ε₁ rises through zero and ε₂, with the free electrons' part, is 1.2.", "Up to 8 eV, the mean ε₂ of the transitions between bands has a local peak of 8.0 at 4.0 eV. For light polarised across c, the ε₂ of the transitions between bands is already over 1 at 0.3 eV, the lowest energy that is looked at, so no onset is given. A clear window, in which it stays under 1 just above the plasmon, is looked for only where the plasmon lies under 5 eV.", "At 633 nm, depending on the polarisation, it reflects 60% across c and 66% along c, a contrast of 7 points by the unrounded values.", "Between 0.5 and 5 eV, a small sphere of it in water absorbs with its most prominent peak at 3.56 eV, where its cross-section for each volume is 75 μm² per μm³ and ε is −3.4 + 4.5i for the polarisation that absorbs most. By 5 eV that cross-section has risen further, to 119. The sphere's plasmon needs ε₁ near −3.5 and a small ε₂.", "From 7.73 eV to 7.93 eV, ε₁ is negative for one polarisation and positive for another. But to count as hyperbolic it has to be larger in size than ε₂ in both, and no such range is 0.05 eV wide. Within that stretch it comes nearest at 7.80 eV, where ε is −0.54 + 2.9i across c and 0.11 + 2.5i along c."]}, "run_times": {"this_property": ["r²SCAN single point with independent-particle optics (8 atoms, 432 k-points, 122 bands, k·p interpolation between the k-points): 77 s on 4 vCPUs (AMD EPYC)."]}}